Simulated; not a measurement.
{"fragment": "BH2N(C(CH3)(NCH3))(CH3)", "formula": "BC4H11N2", "face": "Ir(111)", "about": "Part of a network of reactions for the thermal atomic layer deposition of Ir on itself. The slab was cut from the crystal at rev-vdW-DF2's lattice (a = 3.859 Å), and is 11.1 Å thick, with its lowest 67% of atoms held. In rev-vdW-DF2's tests of this slab with Cl, CO and an adatom, a finer k-mesh than the energies' moved an energy of adsorption by up to 0.02 eV (1.0%), a wider cell (where the site was the same) by 0.05 eV (2.3%), and more held layers by 0.06 eV (2.9%), where the percentages are of those energies' mean size.", "method": "Plane-wave PAW DFT. rev-vdW-DF2 made the structures and vibrations, from starts that learned potentials proposed, and r²SCAN+rVV10, optB88-vdW and RPBE are single points on those structures. optB88-vdW is close kin to rev-vdW-DF2, so their agreement shows little, and RPBE has no dispersion, so it binds large fragments too weakly. A star marks what is adsorbed. Each fragment is alone in its cell on a clean face, where a film that grows is crowded and rough. Energies are electronic, with no zero-point energy unless they say so. The slab is Ir96, with its lowest 64 atoms held, in a cell of 1.03 nm² by 30 Å, with a dipole correction. Its k-mesh is 2×2 shifted for structures and 3×3 shifted for energies, which are extrapolated from a Gaussian smearing of 0.2 eV. Each energy had a search for lower electronic states. rev-vdW-DF2's also tested for a magnet, and the other methods have spin only where it found one. Free molecules and solids were relaxed in rev-vdW-DF2 too, in cells and meshes of their own, and each method has one cutoff for them and the slab. Atoms count as bonded within 1.22 times the sum of their covalent radii plus 0.1 Å, and hollows of different stacking aren't told apart. Wavenumbers are with the slab held still, so by the reduced mass the stretch of a bond to one of its atoms is too low, by up to about half where that atom is much the lighter.", "search": "The learned potential PET-MAD relaxed 112 starts, which were made by docking it at random sites. It then tried 96 changes to the lowest. Another learned potential relaxed 144 more starts. DFT relaxed 5 of the proposed structures.", "known_errors": ["Against 9 binding energies of H, O and small molecules on Ru, Rh and Ir, derived from measurements, the mean absolute error was 0.33 eV (29% of the mean size) in rev-vdW-DF2, 0.49 (43%) in r²SCAN+rVV10, 0.33 (29%) in optB88-vdW and 0.29 (25%) in RPBE. In rev-vdW-DF2, all of them were too strong. RPBE's error is mostly that of NH₃ and two alkanes, which it binds too weakly or not at all. In rev-vdW-DF2, 7 differences between them of over 0.2 eV (0.61 on average) were 25% off, and 100% had the right sign. So rev-vdW-DF2 missed our pass mark (0.2 eV and 25%, with differences under 50% off and 85% right in sign). Trends between faces are barely tested. No measured case had a halogen, a precursor or a large ligand, or was on Mo or a compound.", "A random 75 early fragments were searched again, about three times as hard and from another seed. In rev-vdW-DF2 that found a state over 0.1 eV lower (3% of a mean formation energy) in 6 of them, by at most 0.8 eV. The larger ones among them had had about 50 to 65 starts on PET-MAD, where later ones have 112."], "first_starts_that_became_something_else_on_PET-MAD": {"BHN(C(CH3)(NCH3))(CH3)* + H*": 25, "BN(C(CH3)(NCH3))(CH3)* + 2 H*": 20, "cyclo[BHN(CH3)C(CH3)N(CH3)]* + H*": 3, "BN(C(CH3)(NHCH3))(CH3)* + H*": 1}, "adsorption_energy_eV": {"reaction": "BH2N(C(CH3)(NCH3))(CH3)(g) → BH2N(C(CH3)(NCH3))(CH3)*", "rev-vdW-DF2": -2.9, "r²SCAN+rVV10": -3.53, "optB88-vdW": -2.72, "RPBE": -0.73, "range": "2.80 eV, 113% of their mean size (0.81 eV without RPBE)", "signs": "agree"}, "formation_energy_eV": {"reaction": "BH3(g) + 2 NH3(g) + 4 CH4(g) → BH2N(C(CH3)(NCH3))(CH3)* + 7 H2(g)", "rev-vdW-DF2": 0.19, "r²SCAN+rVV10": 0.25, "optB88-vdW": 0.36, "RPBE": 3.32, "range": "3.13 eV, 304% of their mean size (0.17 eV without RPBE)", "signs": "agree"}, "desorption": {"about": "Whole, by detailed balance with an ideal gas, assuming that every collision sticks with no barrier, on 15 sites a nm². It may react sooner. The adsorbate's atoms vibrate harmonically on a rigid slab, with imaginary modes and those under 50 cm⁻¹ raised to that, which understates the entropy of what is loosely bound.", "°C": [200, 300, 400], "rev-vdW-DF2_zero_point_change_on_adsorbing_eV": -0.03, "free_energy_of_adsorption_at_10_Pa_eV": {"rev-vdW-DF2": [-1.33, -1.0, -0.67], "r²SCAN+rVV10": [-1.96, -1.63, -1.3], "optB88-vdW": [-1.16, -0.82, -0.49]}, "log10_rate_constant_per_s": {"rev-vdW-DF2": [-10.3, -4.9, -1.2], "r²SCAN+rVV10": [-17.0, -10.4, -5.9], "optB88-vdW": [-8.4, -3.4, 0.1], "range": [8.6, 7.0, 6.0]}, "unbound_at_this_structure_or_too_weakly_bound_for_a_rate_in": ["RPBE"]}, "in_rev-vdW-DF2": {"bonded": "B to 2 Ir; H to 1 Ir; N to 1 Ir; C to 1 Ir; N to 2 Ir", "bonds_to_the_slab_Å": {"B1–Ir(s)": [2.17, 2.23], "H2–Ir(s)": [1.66], "N4–Ir(s)": [2.17], "C9–Ir(s)": [2.08], "N14–Ir(s)": [2.09, 2.25]}, "own_bonds_Å": {"B1–H3": 1.21, "B1–N4": 1.52, "N4–C5": 1.48, "N4–C9": 1.52, "C9–C10": 1.52, "C9–N14": 1.48, "N14–C15": 1.48}, "bader_charge_e": -0.22, "bader_charges_e": {"B1": 1.36, "N4": -1.23, "C5": 0.3, "C9": 0.43, "C10": 0.02, "N14": -0.9, "C15": 0.3}, "work_function_eV": {"clean": 5.75, "with_it": 4.34}, "d_band_centre_of_the_bonded_atoms_when_clean_eV": -2.13, "largest_move_of_a_slab_atom_Å": 0.15, "wavenumbers_cm-1": "124 142 147 174 219 256 273 279 293 304 311 346 357 374 447 494 514 550 609 649 716 782 822 880 979 997 1018 1065 1067 1081 1085 1107 1144 1182 1347 1376 1387 1409 1415 1421 1430 1433 1448 1930 2467 2915 2930 2933 2996 3002 3004 3013 3027 3048", "structure_Å": "B1 0.00 0.00 1.78; H2 1.12 -1.06 1.79; H3 -0.80 -0.48 2.55; N4 0.42 1.43 2.09; C5 -0.36 2.13 3.13; H6 -1.36 1.68 3.18; H7 -0.48 3.19 2.86; H8 0.13 2.03 4.11; C9 1.88 1.85 1.93; C10 2.73 1.28 3.05; H11 2.39 1.62 4.04; H12 3.77 1.59 2.91; H13 2.70 0.18 3.03; N14 2.04 3.31 1.71; C15 2.20 4.18 2.89; H16 2.29 5.22 2.54; H17 1.34 4.11 3.56; H18 3.12 3.92 3.44; Ir(s) 0.95 -1.06 0.14; Ir(s) -0.46 1.41 0.11; Ir(s) 2.33 1.29 -0.02; Ir(s) 3.59 3.69 0.12; Ir(s) 0.90 3.79 0.03"}, "doubts": ["Some of these results are doubtful; see the notes after them."], "notes_on_the_results": {"doubts": ["In DFT 4 of its 5 starts didn't stay whole, and the lowest of those became BN(C(CH3)(NCH3))(CH3)* + 2 H*, so this minimum may be a high and short-lived one, whose energy is no guide to how strongly the face binds it."]}, "run_times": ["a search for a fragment's poses with the learned potential PET-MAD (114 atoms): 996 s on 16 vCPUs (AMD EPYC).", "relaxations with a learned potential, and not DFT (114 atoms): 28 s on one shared H100.", "rev-vdW-DF2 relaxation of a slab, 6 runs (96 to 114 atoms): 58 to 884 s each on 16 vCPUs (AMD EPYC, Intel Xeon).", "rev-vdW-DF2 single point on a slab, with a search for lower electronic states, 3 runs (96 to 114 atoms): 37 to 631 s each on 16 vCPUs (AMD EPYC).", "r²SCAN+rVV10 single point on a slab, with a search for lower electronic states, 2 runs (96 to 114 atoms): 276 to 277 s each on 16 vCPUs (AMD EPYC).", "optB88-vdW single point on a slab, with a search for lower electronic states, 2 runs (96 to 114 atoms): 70 to 153 s each on 16 vCPUs (AMD EPYC, Intel Xeon).", "RPBE single point on a slab, with a search for lower electronic states, 2 runs (96 to 114 atoms): 52 to 90 s each on 16 vCPUs (AMD EPYC, Intel Xeon).", "rev-vdW-DF2 force constants of an adsorbate by finite differences in the DFT code, 3 runs (114 atoms): 1,058 to 2,620 s each on 16 vCPUs (AMD EPYC, Intel Xeon)."]}